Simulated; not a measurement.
{"step": "CH2CHCC* → CHCHCC* + H*", "face": "Rh(100)", "about": "Part of a network of reactions for the thermal atomic layer deposition of Rh on itself. The slab was cut from the crystal at rev-vdW-DF2's lattice (a = 3.811 Å), and is 7.6 Å thick, with its lowest 60% of atoms held. In rev-vdW-DF2 its surface energy is 14% above that of the lowest face that was tried, (111). In rev-vdW-DF2's tests of this slab with Cl, CO and an adatom, a finer k-mesh than the energies' moved an energy of adsorption by up to 0.01 eV (0.6%), a wider cell (where the site was the same) by 0.007 eV (0.4%), and more held layers by 0.02 eV (1.1%), where the percentages are of those energies' mean size.", "method": "Plane-wave PAW DFT in our DFT code. rev-vdW-DF2 made the structures and vibrations, from starts that learned potentials proposed, and r²SCAN+rVV10, optB88-vdW and RPBE are single points on those structures. optB88-vdW is close kin to rev-vdW-DF2, so their agreement shows little, and RPBE has no dispersion, so it binds large fragments too weakly. A star marks what is adsorbed. Each fragment is alone in its cell on a clean face, where a film that grows is crowded and rough. Energies are electronic, with no zero-point energy unless they say so. The slab is Rh80, with its lowest 48 atoms held, in a cell of 1.16 nm² by 25 Å, with a dipole correction. Its k-mesh is 2×2 shifted for structures and 3×3 for energies, which are extrapolated from a Gaussian smearing of 0.2 eV. Each energy had a search for lower electronic states. rev-vdW-DF2's also tested for a magnet, and the other methods have spin only where it found one. Wavenumbers are with the slab held still, so by the reduced mass the stretch of a bond to one of its atoms is too low, by up to about half where that atom is much the lighter. Reactants and products are each at their lowest found, and apart, from runs that aren't among those timed here. Atoms count as bonded within 1.22 times the sum of their covalent radii plus 0.1 Å, and hollows of different stacking aren't told apart.", "search": "The learned potential PET-MAD began 18 scans and 40 guesses with the bonds half made, and refined the lowest, which it also tried at 24 other places. Another learned potential climbed from 32 copies of the lowest tops. DFT tried 1 of the lowest paths, and a lower one may exist. Moves between sites and conformers are taken to be faster than the step. One calculator jumped between all these structures, which is the likely cause of any warning on its trajectory's energy.", "known_errors": ["Against 15 barriers of small molecules on Ru, Rh, Ir and NiAl, derived from measurements (three are those of functionals that match molecular beams, one of them RPBE), the mean absolute error was 0.41 eV (46% of the mean size) in rev-vdW-DF2, 0.50 (55%) in r²SCAN+rVV10, 0.35 (39%) in optB88-vdW and 0.16 (18%) in RPBE. On average rev-vdW-DF2 put the 7 from the gas 0.56 eV (77%) too low, the 5 splittings on the surface 0.29 eV (31%) too low and the 3 recombinations 0.28 eV (22%) too high. In rev-vdW-DF2, 29 differences between them of over 0.2 eV (0.87 on average) were 58% off, and 86% had the right sign. So rev-vdW-DF2 missed our pass mark (0.2 eV and 25%, with differences under 50% off and 85% right in sign). RPBE met it. Trends between faces are barely tested. No measured case had a halogen, a precursor or a large ligand, or was on Mo or a silicide.", "A random 162 steps were searched again on PET-MAD alone, about three times as hard and from another seed. In rev-vdW-DF2 its top was over 0.1 eV lower (about 14% of a typical barrier) in 24, and that much higher in 11. Only 10 of the lower ones were converged saddles that lead to the products, and those were at most 0.5 eV lower.", "As a test of the program alone, VASP made r²SCAN+rVV10 single points on the same structures for 1099 steps of smaller fragments without spin. Its barriers differed from our DFT code's by a mean 0.004 eV (0.6% of their mean size), and by at most 0.03."], "outcome": "The top is a saddle that was converged on DFT's forces, with a negative curvature along its mode. DFT relaxations from its two sides gave the structures before and after it. Those could stop at 0.05 eV/Å, so either may be a shelf and no true minimum.", "top_above_the_reactants_eV": {"rev-vdW-DF2": 0.4, "r²SCAN+rVV10": 0.38, "optB88-vdW": 0.47, "RPBE": 0.49, "range": "0.11 eV, 25% of their mean size (0.09 eV without RPBE)"}, "reaction_energy_eV": {"rev-vdW-DF2": -0.07, "r²SCAN+rVV10": -0.14, "optB88-vdW": -0.02, "RPBE": 0.03, "range": "0.17 eV, of values near zero (0.12 eV without RPBE)", "signs": "too near zero to tell"}, "rates": {"about": "By transition-state theory, at kT/h over the highest in free energy of the top and the two sides, with no tunnelling, diffusion or count of equivalent paths. Where two fragments meet, a constant is per site, and is to be multiplied by both coverages. The adsorbate's atoms vibrate harmonically on a rigid slab, with imaginary modes and those under 50 cm⁻¹ raised to that, which understates the entropy of what is loosely bound.", "°C": [200, 300, 400], "forward": {"rev-vdW-DF2_zero_point_change_to_the_top_eV": -0.13, "rev-vdW-DF2_prefactor_over_the_top_at_300_°C_per_s": "5.3e+12", "log10_rate_constant_per_s": {"rev-vdW-DF2": [9.8, 10.4, 10.8], "r²SCAN+rVV10": [10.1, 10.6, 11.0], "optB88-vdW": [9.1, 9.8, 10.3], "RPBE": [8.9, 9.6, 10.1], "range": [1.2, 1.0, 0.9], "range_without_RPBE": [1.0, 0.8, 0.7]}}, "backward": {"rev-vdW-DF2_zero_point_change_to_the_top_eV": 0.0, "rev-vdW-DF2_prefactor_over_the_top_at_300_°C_per_s": "6.9e+12", "log10_rate_constant_per_s": {"rev-vdW-DF2": [7.7, 8.7, 9.3], "r²SCAN+rVV10": [7.3, 8.3, 9.0], "optB88-vdW": [7.6, 8.5, 9.2], "RPBE": [7.8, 8.7, 9.4], "range": [0.5, 0.4, 0.4], "range_without_RPBE": [0.4, 0.4, 0.3]}}}, "in_rev-vdW-DF2": {"apart": {"CH2CHCC*": "C to 4 Rh; C to 2 Rh; C to 1 Rh (×2)", "CHCHCC*": "C to 4 Rh; C to 2 Rh (×2); C to 1 Rh", "H*": "H to 2 Rh"}, "along_the_path": {"before": {"eV_against_the_top_on_the_structures_mesh": -0.39, "parting_C5–H7_Å": 1.12, "bonded": "C to 4 Rh; C to 2 Rh; C to 1 Rh (×2)"}, "top": {"eV_against_the_top_on_the_structures_mesh": 0.0, "parting_C5–H7_Å": 1.62, "bonded": "C to 4 Rh; C to 2 Rh (×2); C to 1 Rh; H to 1 Rh"}, "after": {"eV_against_the_top_on_the_structures_mesh": -0.51, "parting_C5–H7_Å": 2.86, "bonded": "C to 4 Rh; C to 2 Rh (×2); C to 1 Rh; H to 2 Rh"}}, "at_the_top": {"bonds_to_the_slab_Å": {"C1–Rh(s)": [2.02, 2.02, 2.35, 2.37], "C2–Rh(s)": [2.01, 2.11], "C3–Rh(s)": [2.3], "C5–Rh(s)": [2.09, 2.12], "H7–Rh(s)": [1.62]}, "own_bonds_Å": {"C1–C2": 1.38, "C2–C3": 1.42, "C3–H4": 1.1, "C3–C5": 1.46, "C5–H6": 1.1}, "bader_charge_e": -0.62, "bader_charges_e": {"C1": -0.28, "C2": -0.27, "C3": -0.01, "H4": 0.07, "C5": -0.2, "H6": 0.06, "H7": 0.0}, "work_function_eV": {"clean": 5.37, "with_it": 4.99}, "d_band_centre_of_the_bonded_atoms_when_clean_eV": -1.69, "largest_move_of_a_slab_atom_Å": 0.18, "wavenumbers_cm-1": "780i 171 263 309 338 372 384 447 484 527 628 788 871 889 1059 1159 1269 1448 1872 2986 3026", "structure_Å": "C1 0.00 0.00 1.06; C2 0.11 -1.31 1.49; C3 -0.55 -2.46 2.01; H4 -1.25 -2.35 2.85; C5 -0.10 -3.81 1.67; H6 -0.27 -4.56 2.44; H7 1.52 -3.73 1.71; Rh(s) -1.44 -1.58 0.09; Rh(s) -1.36 1.15 0.10; Rh(s) 1.46 -1.54 0.02; Rh(s) 1.35 1.15 0.09; Rh(s) -1.36 -4.26 0.06; Rh(s) 1.35 -4.23 0.18"}}, "run_times": ["a search for a fragment's poses with the learned potential PET-MAD (87 atoms): 764 s on 16 vCPUs (Intel Xeon).", "a search for a step's saddles with the learned potential PET-MAD (87 atoms): 1,231 s on 16 vCPUs (Intel Xeon).", "rev-vdW-DF2 search for a saddle and its ends in our DFT code, with the learned potential PET-MAD choosing the steps (87 atoms): 663 s on 16 vCPUs (AMD EPYC).", "rev-vdW-DF2 relaxation of a slab in our DFT code (80 atoms): 67 s on 16 vCPUs (Intel Xeon).", "rev-vdW-DF2 single point on a slab in our DFT code, with a search for lower electronic states, 3 runs (80 to 87 atoms): 36 to 827 s each on 16 vCPUs (AMD EPYC).", "r²SCAN+rVV10 single point on a slab in our DFT code, with a search for lower electronic states, 2 runs (80 to 87 atoms): 157 to 210 s each on 16 vCPUs (AMD EPYC).", "optB88-vdW single point on a slab in our DFT code, with a search for lower electronic states, 2 runs (80 to 87 atoms): 79 to 129 s each on 16 vCPUs (AMD EPYC, Intel Xeon).", "RPBE single point on a slab in our DFT code, with a search for lower electronic states, 2 runs (80 to 87 atoms): 68 to 153 s each on 16 vCPUs (AMD EPYC, Intel Xeon).", "searches for saddles and their ends with a learned potential, and not DFT (87 atoms): 6 s on one shared H100.", "rev-vdW-DF2 force constants of an adsorbate by finite differences in our DFT code, 2 runs (87 atoms): 601 to 639 s each on 16 vCPUs (AMD EPYC, Intel Xeon)."]}